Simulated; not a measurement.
{"property": "capture of carriers at a defect's level", "host": "3C-SiC", "formula": "SiC", "space_group": "F-43m", "defect": "an interstitial N", "symbol": "N_i", "level": "(0/-1)", "series": ["Capture at the levels of N_i in 3C-SiC", "Capture at the (0/-1) level of N_i in 3C-SiC, alone and with a neighbouring defect", "Capture at the (0/-1) level of interstitials in 3C-SiC", "Capture at the (0/-1) level of interstitial N, in several hosts"], "method": "Every value is calculated by DFT, and not measured, in our plane-wave PAW DFT code. Each is under its method's name: the screened hybrid HSE06; DD-r²SCAN, which is r²SCAN with a share of 1/ε∞ = 0.153 of unscreened exact exchange; the middle-range hybrid HISS; or plain r²SCAN, whose gap is too narrow. The cell has 216 sites, on r²SCAN's lattice, with a shifted 2×2×2 k-mesh and smooth cutoffs centred on 480 eV (HSE06 and HISS) and 510 eV (DD-r²SCAN and r²SCAN). Each charge's start came from a search of many sites, shapes and spins in r²SCAN and HSE06. HSE06 relaxed those starts. To find two states that a downhill path joins, one charge's structure is then given the other charge and relaxed. Each method relaxed both states at those spins, and followed each along the line through the minima, with closed shells kept unpolarised. Lower electronic states were searched for at both minima's structures, and not at the other points. The points take a looser SCF tolerance than the default, which moved a test's energy by under 0.2 meV. Where the carrier leaves its orbital on the defect, the difference of the two curves is extended as a straight line. Levels have Kumagai and Oba's correction (Phys. Rev. B 89, 195205), and count from that method's own band edges. The ions beyond the cell are added, as a second vibration that a point charge displaces, to the relaxation energies, Huang–Rhys factors, light, barriers and cross-sections. Cross-sections follow Alkauskas, Yan and Van de Walle (Phys. Rev. B 90, 075202), on each method's anharmonic curves. All take HSE06's electron–phonon coupling with the bands within 26 meV of the edge, uncorrected for the cell's charge, and a point charge's Sommerfeld factor at HSE06's harmonic mean mass. That analysis is by our own code. There is no spin–orbit coupling, dispersion term, vibrational entropy or narrowing of the gap by vibrations.", "lab_check": {"result": "This kind missed most of the marks that were set before it was compared with measurements. Only its levels passed. The figures are HSE06's, mostly for Si, Ge and GaN, and no gate oxide or silicon nitride was checked.", "levels": "Passed in HSE06 and DD-r²SCAN, and missed in the other two. 55 of 57 were found, and missed by 0.13 eV on average (10% of the gap), and by up to 0.67. DD-r²SCAN's missed by 0.13, HISS's by 0.18 and r²SCAN's by 0.28. Differences within a host missed by 0.14 eV, which is 90% of their mean size, though those over 0.2 eV had the right sign in 93% of pairs. The only three in oxides (Ga₂O₃ and ZnO) were all about 0.4 eV too shallow (34 to 71% of their depth). HSE06's gaps of GaN and AlN are 8% too narrow, and the other hybrids' 5 to 16% too wide. Oxides' gaps may be further off.", "relaxation_energies": "Missed. 20 were too large by 0.17 eV on average (53% of the measured mean), as an offset and not a factor, and the other hybrids' were larger still. In GaN about 0.07 eV of that comes from how the measured ones are defined. Changes within a host were good to 28%, and those over 0.1 eV had the right sign in 96% of pairs. Ten phonon energies were 37% too low, largely as they leave out the ions beyond the cell.", "light": "Missed. All 16 energies were too low, by 0.45 eV on average (17%; DD-r²SCAN's missed by 12% and HISS's by 11%) and by up to 1.3 in ZnO, though changes over 0.2 eV within a host all had the right sign. Ten widths in GaN were within 11% on average, but their order was unreliable.", "cross_sections": "Missed badly. 30 of 44 got a value. The 16 that release under three times their relaxation energy were off by a median factor of 10, and by up to 10⁵. The other 14 were off by a median factor of about 6,000, and by up to 10¹⁰ or more, nearly all too low, as were all 7 at attractive centres.", "barriers": "Missed. The cross-sections' own had a value for only 11, which missed by 0.02 eV on average, or as much as their size. Of the 16 classical barriers on the curves, 8 were under 0.1 eV, and the rest were 0.12 to 2.3 eV. So a high barrier or a small cross-section here doesn't show that the real capture is slow."}, "known_error": "A random sample, of 69 levels of 25 defects, was repeated in HSE06 in a cell about twice as large, at one k-point. In gaps over 2 eV the levels moved by 0.3% of the gap on average, the relaxation energies by 1.5% of their mean and the barriers by 5% of theirs. In narrower gaps those were 1.3%, 7% and 27%, the last mostly in a few cases. Cross-sections typically moved under twofold, but at worst by over 10⁵ (in Ge). By the later, fuller set of those repeats, about one in nine distances between the minima, and one in seven Huang–Rhys factors, moved by 10% or more. Searching 26 crossings in all coordinates changed their barriers by about 20% of their mean, and lowered 5 by over 0.1 eV. In a small cell, VASP's HSE06 repeated 172 sums of the two relaxation energies to 0.3% of their mean in the wider gaps, and to 0.5% in the narrower. In one more it ended in another electronic state, and was 55% higher. A barrier that rests on an extended curve is rough. Searching 47 defects again, with three times the random moves, found a state that was over 0.1 eV lower at 5 of their 154 stable charges (3%), all in oxides.", "definitions": "Q is the mass-weighted distance along the straight line from the higher charge's minimum (x = 0) to the lower's (x = 1). A charge's relaxation energy is its energy at the other's structure above its own minimum. Its phonon energy is from the cell's curvature along Q about that minimum, and its Huang–Rhys factor counts the phonons in its relaxation. A barrier on the curves is the least classical energy at which the two states meet, with the carrier at its band's edge. Tunnelling or a crossing off the line can make a real activation energy far lower, and a repulsive centre's field adds to it. Marcus's is (released − λ)²/4λ, for the mean relaxation energy λ, where the two are within twofold. A capture is inverted if it releases more than the final charge's relaxation energy. Light's energies are vertical ones, between the level and that band's edge. They're given where they lie in the gap and both charges keep the carrier on the defect, and don't show that it glows. A width is at half height, for a Gaussian. It takes one vibration along the line for all those in the cell, and so is narrower than they would give wherever soft and stiff ones both take part. A cross-section is for direct capture by many phonons alone, into one final structure, and is the coefficient over √(3kT/m), with the density-of-states mass. It leaves out capture through excited or hydrogen-like states, other vibrations, Auger capture and light, so a real one can be far larger. The carrier is taken to be in its band, though many oxides trap holes by themselves. A host's atom between the sites, with an empty site beside it, has sometimes just swung aside by about 1 Å, with its bonds whole. A small v is a vacancy.", "notes_with_values_in_HSE06_unless_they_name_another_method": ["Some of these results are doubtful; see the notes after them."], "band_gap_eV": {"HSE06": 2.23, "DD-r²SCAN": 2.6, "HISS": 2.75, "r²SCAN": 1.72}, "level_above_valence_band_eV": {"HSE06": 2.18, "DD-r²SCAN": 2.41, "HISS": 2.65, "r²SCAN": 1.79}, "distance_between_the_minima_u½Å": {"HSE06": 3.22, "DD-r²SCAN": 3.13, "HISS": 3.12, "r²SCAN": 3.17}, "longest_move_of_an_atom_Å": {"HSE06": 0.42, "DD-r²SCAN": 0.42, "HISS": 0.42, "r²SCAN": 0.42}, "part_of_each_relaxation_energy_from_ions_beyond_the_cell_eV": 0.08, "states": [{"charge": 0, "net_spin_μB": 1, "structure_in_HSE06": "One N lies 0.76 Å from a 4-fold site of C, with 1 C at 1.38 Å and 2 Si at 1.70 Å. Of the host's other atoms, these have drawn apart: Si–C from 1.89 to 2.51 Å and C–Si from 1.89 to 2.51 Å.", "relaxation_energy_eV": {"HSE06": 0.8, "DD-r²SCAN": 0.82, "HISS": 1.0, "r²SCAN": 0.7}, "phonon_energy_meV": {"HSE06": 38, "DD-r²SCAN": 39, "HISS": 41, "r²SCAN": 38}, "Huang_Rhys_factor": {"HSE06": 20.0, "DD-r²SCAN": 20.0, "HISS": 23.0, "r²SCAN": 17.0}}, {"charge": -1, "net_spin_μB": 0, "structure_in_HSE06": "One N lies 0.91 Å from a 4-fold site of C, with 1 C at 1.42 Å and 2 Si at 1.61 to 1.78 Å. Of the host's other atoms, these have drawn apart: Si–C from 1.89 to 2.77 Å.", "relaxation_is_a_rough_one_from_an_extended_curve_in": "r²SCAN", "relaxation_energy_eV": {"HSE06": 1.03, "DD-r²SCAN": 1.07, "HISS": 1.13, "r²SCAN": 0.97}, "phonon_energy_meV": {"HSE06": 58, "DD-r²SCAN": 59, "HISS": 60, "r²SCAN": 57}, "Huang_Rhys_factor": {"HSE06": 17.0, "DD-r²SCAN": 17.0, "HISS": 18.0, "r²SCAN": 16.0}}], "electron_capture": {"reaction": "N_i(0) + e⁻ → N_i(-1)", "centre": "neutral", "energy_released_eV": {"HSE06": 0.05, "DD-r²SCAN": 0.19, "HISS": 0.1, "r²SCAN": -0.07}, "Marcus's_barrier_eV": {"HSE06": 0.2, "DD-r²SCAN": 0.15, "HISS": 0.22, "r²SCAN": 0.25}, "absorbed_light_that_frees_the_carrier_eV": {"HSE06": 0.85, "DD-r²SCAN": 1.01, "HISS": 1.1, "r²SCAN": 0.63}, "no_cross_section": "No usable electron–phonon coupling was obtained."}, "hole_capture": {"reaction": "N_i(-1) + h⁺ → N_i(0)", "centre": "attractive", "energy_released_eV": {"HSE06": 2.18, "DD-r²SCAN": 2.41, "HISS": 2.65, "r²SCAN": 1.79}, "barrier_rests_on_an_extended_curve_in": "HSE06, DD-r²SCAN, HISS and r²SCAN", "barrier_on_the_curves_eV": {"HSE06": "0.7 to 1.2, by where the extension begins", "DD-r²SCAN": "0.8 to 1.4, by where the extension begins", "HISS": "0.9 to 1.5, by where the extension begins", "r²SCAN": "0.3 to 0.7, by where the extension begins"}, "Marcus's_barrier_eV": {"HSE06": 0.44, "DD-r²SCAN": 0.57, "HISS": 0.6, "r²SCAN": 0.27}, "emitted_light_eV": {"HSE06": 1.38, "DD-r²SCAN": 1.59, "HISS": 1.65, "r²SCAN": 1.09}, "no_cross_section": "No usable electron–phonon coupling was obtained."}, "agreement_between_methods": {"the_level_lies": {"in the gap's upper half": "HSE06, DD-r²SCAN and HISS", "outside the gap": "r²SCAN"}, "the_electron's_capture_is": {"not inverted": "HSE06, DD-r²SCAN, HISS and r²SCAN"}, "the_hole's_capture_is": {"inverted": "HSE06, DD-r²SCAN, HISS and r²SCAN"}, "range_of_λ_among_the_hybrids_as_percent_of_its_mean": 15}, "atoms_in_HSE06": {"orbital_that_takes_the_carrier": "By Löwdin's projections at x = 0.5 and one k-point, which can make like atoms differ, it has 50% on C1 (mostly p), 9% on N1 (mostly p) and 5% on C4 (mostly p), and 5% on the half of the atoms that is furthest from the defect.", "bonds_and_near_distances_that_change_most_Å_from_0_to_-1": ["C1–Si1 2.511 → 1.875", "Si1–N1 1.697 → 1.783", "Si2–N1 1.696 → 1.615", "Si3–C4 1.922 → 1.845", "C2–Si1 1.854 → 1.912", "C3–Si1 1.854 → 1.912"], "columns": "atom | place at x = 0, in Å from the defect's middle | move to x = 1, in Å | moments at x = 0 and 1, in μB | Bader charges likewise", "nearest_atoms": ["N1 | 0.00 0.00 0.00 | -0.07 0.10 0.28 | 0.10 0.00 | -2.04 -1.96", "C1 | 0.00 -1.38 0.00 | 0.24 0.22 -0.27 | 0.51 0.00 | -1.11 -1.71", "Si1 | 1.14 0.55 -1.14 | -0.05 -0.24 0.07 | 0.03 0.00 | 2.96 2.94", "Si2 | -1.14 0.55 1.14 | -0.12 0.04 0.13 | 0.03 0.00 | 2.96 2.96", "C2 | 0.00 1.51 -2.24 | 0.00 -0.10 0.06 | 0.01 0.00 | -2.87 -2.84", "C3 | 2.24 1.51 0.00 | -0.02 -0.08 0.00 | 0.01 0.00 | -2.87 -2.84", "C4 | 2.13 -0.74 -2.13 | 0.11 -0.02 -0.10 | 0.01 0.00 | -2.82 -2.84", "Si3 | 3.25 0.33 -3.25 | 0.04 -0.01 -0.04 | 0.00 0.00 | 2.83 2.86"]}, "curves_in_HSE06": {"columns": "x | Q in u½Å | the cell's energy in eV above its own minimum, of N_i(0) | of N_i(-1). Brackets mark a point that the curve leaves out, as one charge's electrons are changing their state there or before it, and a dash one that wasn't obtained.", "points": ["-0.99 | -3.20 | 2.588 | (3.169)", "-0.74 | -2.40 | 1.404 | (2.095)", "-0.51 | -1.64 | 0.618 | 1.419", "-0.33 | -1.06 | 0.239 | 1.121", "0.00 | 0.00 | 0.000 | 0.946", "0.25 | 0.80 | 0.091 | 0.798", "0.50 | 1.61 | 0.295 | 0.526", "0.75 | 2.41 | 0.586 | 0.186", "1.00 | 3.22 | (0.717) | 0.000", "1.24 | 3.98 | (1.176) | 0.294", "1.33 | 4.28 | (1.576) | 0.623", "1.46 | 4.71 | (2.503) | 1.443", "1.59 | 5.12 | (3.816) | 2.655"]}, "host_crystal": {"primitive_cell_Å": ["2.1783 -2.1783 0.0000", "-2.1783 0.0000 -2.1783", "2.1783 2.1783 0.0000"], "supercell_matrix": [[-3, 0, 3], [-3, 0, -3], [-3, -6, -3]], "nearest_image_Å": 13.1, "means_over_directions_in_r²SCAN": {"optical_permittivity": 6.55, "static_permittivity": 9.86, "mean_longitudinal_optical_phonon_meV": 121}, "masses_of_one_band_and_valley_in_HSE06": {"electron": {"density_of_states": 0.32, "harmonic_mean": 0.28}, "hole": {"density_of_states": 1.7, "harmonic_mean": 0.46}}}, "notes_on_the_results": {"notes_with_values_in_HSE06_unless_they_name_another_method": ["At the other charge's structure N_i(-1) has a lower electronic state than the one whose values are given: by 0.39 eV in HSE06 (net spin 0 μB), 0.42 eV in DD-r²SCAN (net spin 0 μB) and 0.42 eV in HISS (net spin 0 μB).", "When the lowest N_i(-1) was given a hole, it relaxed to a state 0.28 eV above the lowest N_i(0).", "In HSE06, DD-r²SCAN, HISS and r²SCAN the carrier changes its orbital on the defect between the minima. The curves keep to one orbital, so barriers beyond that change are less sure.", "In r²SCAN the level lies outside the gap, so one of the two charges would give up its carrier to a band."]}, "run_times": ["HSE06 relaxation and search for lower electronic states in our DFT code, 4 runs (217 atoms): 36 to 41 s each on one H100.", "HSE06 in our DFT code: both charges' relaxations, the points of both curves, and the searches for lower electronic states (217 atoms): 346 s on one H100.", "HSE06 relaxation of the perfect supercell, and band edges in the primitive cell, in our DFT code (216 atoms): 25 s on one H100.", "HSE06 electron–phonon couplings with the band edges in our DFT code (217 atoms): 82 s on one H100.", "DD-r²SCAN in our DFT code: both charges' relaxations, the points of both curves, and the searches for lower electronic states (217 atoms): 429 s on one H100.", "DD-r²SCAN relaxation of the perfect supercell, and band edges in the primitive cell, in our DFT code (216 atoms): 21 s on one H100.", "HISS in our DFT code: both charges' relaxations, the points of both curves, and the searches for lower electronic states (217 atoms): 396 s on one H100.", "HISS relaxation of the perfect supercell, and band edges in the primitive cell, in our DFT code (216 atoms): 33 s on one H100.", "r²SCAN in our DFT code: both charges' relaxations, the points of both curves, and the searches for lower electronic states (217 atoms): 2,204 s on 32 vCPUs (Intel Xeon 6975P-C).", "r²SCAN relaxation of the perfect supercell, and band edges in the primitive cell, in our DFT code (216 atoms): 54 s on 32 vCPUs (AMD EPYC 9755)."]}